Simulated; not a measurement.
{"formula": "C9H7NO4Zn", "space_group": "C2/c", "property": "point defect", "of": {"defect": "N vacancy"}, "method": {"name": "HSE06 supercell at one k-point, with the atoms held where r²SCAN+rVV10 left them after a search in PBEsol, and corrected for its size", "program": "VASP 6.6.1, with our DFT code for the band gap and the permittivities, and pydefect 0.10.1 for the correction", "known_error": "Seven anion vacancies' levels were 0.5 eV from measured ones on average."}, "notes": ["Charges from +3 to −1 were calculated, in a supercell of 88 atoms whose images lie 8.5 Å apart. There, at one mean-value k-point, away from Γ, VASP relaxed 14 defect structures with PBEsol, and then, with r²SCAN+rVV10, the best at each charge that the defect held. A relaxation stops, often at its first step in the second functional, once it is predicted to gain under 4 meV more in the first or 8 meV in the second, and that gain is counted. One that runs out of steps may have up to 50 meV left. The size correction (after Kumagai and Oba) uses a static permittivity of 4.2 to 5.0 by axis.", "Only the nearest neighbours are listed, so longer bonds may be left out.", "The remaining notes are on the crystal's structure and ground state.", "The gap in r²SCAN+rVV10 is typically 20 to 30% too narrow, by our tests."], "caution": "Some of these results are doubtful; see the notes after them.", "structure": {"cell": {"a": 8.498, "b": 13.953, "c": 7.169, "beta": 112.53}, "sites": [["N", "4e", 0, 0.2316, 0.25], ["H", "4e", 0, 0.5061, 0.25], ["H", "8f", 0.1311, 0.2361, 0.8008], ["H", "8f", 0.1512, 0.3185, 0.6243], ["H", "8f", 0.2265, 0.165, 0.118], ["Zn", "4e", 0, 0.0846, 0.25], ["C", "4e", 0, 0.4284, 0.25], ["C", "8f", 0.1385, 0.2787, 0.2503], ["C", "8f", 0.1448, 0.3789, 0.2606], ["C", "8f", 0.1943, 0.0663, 0.7025], ["C", "8f", 0.2208, 0.2805, 0.7653], ["O", "8f", 0.0584, 0.097, 0.5719], ["O", "8f", 0.2093, 0.01, 0.304]], "relaxed_in": "r²SCAN+rVV10", "starting_structure": "a measured one from the Crystallography Open Database"}, "values": {"host_band_gap_eV": 4.69, "stable_charges": [1, 0, -1], "transition_levels": [{"charges": "+1/0", "above_valence_band_eV": 0.71, "below_conduction_band_eV": 3.98}, {"charges": "0/-1", "above_valence_band_eV": 3.13, "below_conduction_band_eV": 1.56}]}, "ground_state": {"method": "r²SCAN+rVV10", "program": "our DFT code", "energy_above_hull_meV_per_atom": 161, "magnetic_order": "none"}, "notes_on_the_results": {"notes": ["VASP then ran HSE06 on three of the defect's structures and on the perfect cell, with the atoms held. Those are the states that were stable in r²SCAN or might become so, and the hybrid hasn't tested any other charge. The valence-band top is the perfect cell's highest level, moved by r²SCAN's step from its k-point to the true top, and the gap of 4.7 eV is HSE06's by our DFT code.", "As the Fermi level rises through the gap, the defect's charge goes from +1 to 0, then −1. (+1/0) lies 0.71 eV above the valence-band top and 3.98 eV below the conduction-band bottom. (0/−1) lies 3.13 eV above the valence-band top and 1.56 eV below the conduction-band bottom.", "Counting from the valence-band top, the study from r²SCAN+rVV10's energies, in the same gap, has (+1/0) at 0.70 eV; (0/−1) at 3.10 eV.", "At a charge of +1, one H atom nearby moves 1.2 Å towards the site, and then has 1 C at 1.10 Å, while 5 other H atoms move 0.8 to 1.2 Å towards the site, and two C have formed a bond of 1.57 Å. At a charge of 0, with one unpaired electron and 74% of the atoms' spin on three C, one H atom nearby moves 1.2 Å towards the site, and then has 1 C at 1.09 Å, while 5 other H atoms move 0.8 to 1.2 Å towards the site, and two C have formed a bond of 1.49 Å. At a charge of −1, one H atom nearby moves 1.1 Å towards the site, and then has 1 C at 1.09 Å, while 5 other H atoms move 0.7 to 1.1 Å towards the site, and two C have formed a bond of 1.41 Å.", "In the study in r²SCAN, the last hole at a charge of +1 is bound hardly more deeply, if at all, than one that traps itself in the perfect crystal, which gains 0.59 eV with its self-interaction avoided. So it may belong or pass to the host, and that charge may not be stable. HSE06 often makes so wide a gap too narrow, by a few tenths of an eV or, in the widest, by over 2 eV, so levels may lie further from one edge or both than is given, and one just inside the true gap may be missed."]}, "run_times": {"this_property": ["Our DFT code, r²SCAN single point (44 atoms, 24 k-points): 13 s on 4 vCPUs (AMD EPYC).", "Our DFT code, r²SCAN single point (44 atoms, 120 k-points): 17 s on 16 vCPUs (AMD EPYC).", "Our DFT code, r²SCAN single point with band energies, 2 runs (44 atoms, 24 k-points): 9 s (bands at 38 k-points) and 17 s (bands at 81 k-points) on 16 vCPUs (AMD EPYC).", "Our DFT code, HSE06 single point with band energies (44 atoms, 20 k-points, bands at 2 k-points): 2.2 min on 16 vCPUs (AMD EPYC).", "Our DFT code, r²SCAN single point with band energies (44 atoms, 60 k-points, bands at 4 k-points): 12 s on 16 vCPUs (AMD EPYC).", "Our DFT code, r²SCAN DFPT Γ-point phonons, permittivity and Born charges with their ground state (44 atoms, 24 k-points, further k-points of its own for the field's response): 76 s on 16 vCPUs (AMD EPYC).", "pydefect, finite-size charge corrections, 16 runs: 2 to 3 s each on 4 vCPUs (AMD EPYC), summing to 33 s.", "Its runs, timed or not, include those on the perfect crystal, and the semilocal search for the defect's structures."]}}